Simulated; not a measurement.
{"material": "CoGa on AlGaN₂(10-10)", "family": "contacts to nitride semiconductors", "design": {"semiconductor": "AlGaN2", "face": "(10-10)", "contact": "CoGa"}, "name": "CoGa on AlGaN₂(10-10)", "semiconductor": "AlGaN2", "semiconductor_face": "(10-10)", "contact": "CoGa", "contact_structure": "CsCl type", "contact_space_group": "Pm-3m", "spin": "collinear, started from parallel moments", "terminating_element": null, "segregated_element": null, "method": "Periodic cells of alternating semiconductor and contact, each with two interfaces and its own orientation of the contact, which takes the strain. The learned potential PET-MAD chose each cell's endings and arrangement. Our DFT code then relaxed all but the semiconductor's middle in r²SCAN (PAW, 480 eV). A barrier joins r²SCAN's Fermi level to the bulk's HSE06 band edges through the electrostatic potential in that middle, with spin–orbit coupling in the valence edge. It is the named face's, and the interface energy is the mean of that face's and the opposite one's. The interface energy is against the bulk semiconductor and the strained contact, whose strain energy is r²SCAN's, at the chemical potentials given, which are in the middle of any range that is left free, and against the pure element for any added atoms. What any stress in that crystal adds to their difference is taken out. The comparison with measurements doesn't test that strain energy. The interface energy with no reservoir has each cell at the potentials that favour it least, of those that the two crystals allow with the difference between the two mixed elements held as given. A relaxation has settled once its forces are under 0.12 eV/Å and the next step promises under 0.03 eV, or once they are under 0.35 eV/Å and two steps have gained under 0.03 eV.", "check_against_measurements": {"summary": "This method failed its comparison with measurements on such contacts. Against published electron barriers of 13 contacts on GaN and AlN, it was 1.16 eV off (root mean square), though studies of n-type and p-type layers differ by more than that among themselves. Within one study, the difference between two contacts was 1.00 eV off, which is worse than the 0.42 eV of predicting none. AlGaN₂, BN, most compounds and interface energies are unchecked. That comparison came before the search was made to favour stoichiometric faces, and a rerun of most of its cases was still worse than predicting none. The calculated gaps of GaN and AlN are 3.15 and 5.61 eV, against a measured 3.43 (Liu et al., MRS Proceedings) and 6.02 (Physical Review B 82, 075208, 2010). So these values are this method's, and aren't known to be a real contact's.", "properties": {}}, "notes": ["with one cell, the barrier is that of the arrangement found, and another search could give a different one", "this face is nonpolar, but the ordered crystal's two sides differ, so the barrier is one side's, and is rough, as the potential's slope in the semiconductor's middle is followed in a straight line to the face", "every interface is clean and at 0 K; the search lets the outer 3 to 4 Å of each crystal mix, which for a reactive metal can take up most or all of the contact, as that may be only 11 Å thick", "the search is short and can miss the lowest arrangement, and the barriers have no image lowering or band bending", "the k-mesh is shifted to leave out the zone's centre, so states at a band's very edge aren't sampled; a negative barrier means that the Fermi level lies in the band, and its size is rough", "VASP supplied the band edges' small steps from the k-mesh to the true extrema, and the spin–orbit shift", "the two mixed elements' chemical potentials differ as the energies of formation of AlN and GaN do, or as nearly as the contact allows", "in choosing the cells, any more or less N than a stoichiometric face has was priced at whichever end of the semiconductor's range of chemical potentials favours it least", "AlGaN₂ is an ordered crystal, which stands for the alloy with equal parts"], "electron_barrier_eV": 1.6, "hole_barrier_eV": 2.58, "hse06_band_gap_eV": 4.18, "interface_energy_J_per_m2": 1.67, "interface_energy_with_no_reservoir_J_per_m2": 1.85, "values_are": "means over the cells", "cells_without_a_result": 0, "barrier_standard_error_eV": 0.27, "barrier_standard_error_is": "from the 0.27 eV by which such a contact's cells usually scatter", "chemical_potentials_against_the_elements_eV": {"Al": -2.14, "Ga": -0.18, "N": -1.11, "Co": -0.18}, "cells": [{"contact_face": "(100)", "contact_strains_percent": [5.7, -6.7], "area_angstrom2": 32.1, "formula": "Al18Co16Ga38N36", "electron_barrier_eV": 1.6, "hole_barrier_eV": 2.58, "interface_energy_J_per_m2": 1.67, "rough_electron_barrier_at_the_opposite_face_eV": 1.17, "k_mesh": [6, 6, 1], "largest_force_eV_per_angstrom": 0.092, "relaxation_settled": true, "thickest_mixed_layer_angstrom": 0.0, "contact_atoms": 36, "contact_atoms_over_3.6_angstrom_from_the_semiconductors": 26, "structure_from_the_learned_potential": {"lattice_angstrom": [[3.145, 5.098, 0.0], [-3.145, 5.098, 0.0], [-1.61, 2.48, 38.376]], "species": ["Ga", "Ga", "Ga", "Ga", "Co", "Co", "Co", "Co", "Ga", "Ga", "Ga", "Ga", "N", "N", "Al", "Al", "Ga", "N", "Ga", "N", "N", "N", "Al", "Al", "N", "N", "Ga", "Ga", "Al", "N", "Al", "N", "Ga", "N", "Ga", "N", "Al", "N", "Al", "N", "Ga", "N", "Ga", "N", "Al", "N", "Al", "N", "Ga", "N", "Ga", "N", "Al", "N", "Al", "N", "Ga", "N", "Ga", "N", "Al", "N", "Al", "N", "Ga", "N", "Ga", "N", "Al", "Al", "N", "N", "N", "Ga", "Ga", "N", "Al", "N", "Al", "N", "N", "N", "Ga", "Ga", "Ga", "Ga", "Ga", "Ga", "Co", "Co", "Co", "Co", "Ga", "Ga", "Ga", "Ga", "Co", "Co", "Co", "Co", "Ga", "Ga", "Ga", "Ga", "Co", "Co", "Co", "Co"], "cartesian_positions_angstrom": [[-0.27, 7.376, -16.349], [0.455, 3.672, -16.346], [-1.879, 4.888, -16.342], [2.054, 6.132, -16.334], [0.948, 1.782, -15.021], [2.385, 4.152, -14.99], [-1.488, 2.957, -14.941], [0.11, 5.537, -14.496], [-1.953, 4.942, -13.602], [2.176, 6.116, -13.557], [0.361, 3.392, -13.38], [-0.166, 7.622, -13.312], [-0.027, 8.228, -11.404], [0.041, 3.267, -11.4], [-0.028, 5.118, -11.263], [-0.005, 10.12, -11.251], [1.598, 7.642, -10.516], [1.565, 5.68, -10.434], [-1.593, 7.636, -10.442], [-1.59, 5.678, -10.393], [-1.568, 3.197, -8.68], [1.571, 3.212, -8.642], [1.567, 5.102, -8.582], [-1.572, 5.088, -8.571], [-0.003, 0.579, -7.711], [-0.001, 5.679, -7.709], [0.005, 7.643, -7.727], [-0.003, 2.544, -7.72], [0.001, 5.105, -5.882], [-0.002, 3.212, -5.914], [-0.0, 0.006, -5.883], [0.002, 8.308, -5.918], [-1.573, 2.55, -4.994], [1.573, 5.681, -4.994], [1.573, 2.55, -4.994], [-1.573, 5.681, -4.994], [1.573, 5.109, -3.178], [1.573, 3.217, -3.178], [-1.573, 5.109, -3.178], [-1.573, 3.217, -3.178], [0.0, 2.55, -2.27], [0.0, 0.584, -2.27], [0.0, 7.647, -2.27], [0.0, 5.681, -2.27], [0.0, 0.012, -0.454], [0.0, 8.314, -0.454], [0.0, 5.109, -0.454], [0.0, 3.217, -0.454], [1.573, 2.55, 0.454], [-1.573, 5.681, 0.454], [-1.573, 2.55, 0.454], [1.573, 5.681, 0.454], [-1.573, 5.109, 2.27], [-1.573, 3.217, 2.27], [1.573, 5.109, 2.27], [1.573, 3.217, 2.27], [0.0, 7.647, 3.178], [0.0, 5.681, 3.178], [0.0, 2.55, 3.178], [0.0, 0.584, 3.178], [0.0, 5.109, 4.994], [0.0, 3.217, 4.994], [0.0, 0.012, 4.994], [0.0, 8.314, 4.994], [-1.573, 2.55, 5.888], [1.574, 5.685, 5.909], [1.573, 2.552, 5.888], [-1.575, 5.686, 5.906], [-1.574, 5.106, 7.709], [1.576, 5.109, 7.715], [1.572, 3.216, 7.718], [-1.575, 3.213, 7.72], [-0.002, 5.685, 8.617], [0.0, 2.537, 8.594], [-0.003, 7.646, 8.605], [0.004, 0.576, 8.648], [-0.015, 5.103, 10.409], [-0.022, 3.216, 10.423], [0.019, 10.203, 10.468], [0.006, 8.312, 10.46], [1.548, 5.618, 11.321], [-1.542, 5.748, 11.327], [1.55, 2.593, 11.327], [1.57, 7.598, 11.338], [1.387, 5.022, 13.245], [-1.246, 5.863, 13.315], [0.572, 8.605, 13.561], [-0.425, 2.313, 13.608], [1.645, 2.921, 14.433], [0.051, 0.343, 14.908], [0.768, 6.624, 14.959], [-0.66, 4.267, 14.987], [0.444, 8.611, 16.309], [-1.158, 6.156, 16.313], [1.267, 4.751, 16.314], [-0.345, 2.273, 16.322], [0.818, 6.72, 17.765], [-0.713, 4.177, 17.758], [0.055, 0.348, 17.74], [1.626, 2.9, 17.776], [1.239, 4.823, 19.174], [-0.353, 2.255, 19.174], [0.461, 8.643, 19.174], [-1.134, 6.072, 19.175], [0.821, 6.723, 20.58], [-0.714, 4.174, 20.59], [0.056, 0.349, 20.604], [1.626, 2.901, 20.577]]}, "structure_relaxed_in_r2scan": {"lattice_angstrom": [[3.145, 5.098, 0.0], [-3.145, 5.098, 0.0], [-1.596, 2.458, 38.436]], "species": ["Ga", "Ga", "Ga", "Ga", "Co", "Co", "Co", "Co", "Ga", "Ga", "Ga", "Ga", "N", "N", "Al", "Al", "Ga", "N", "Ga", "N", "N", "N", "Al", "Al", "N", "N", "Ga", "Ga", "Al", "N", "Al", "N", "Ga", "N", "Ga", "N", "Al", "N", "Al", "N", "Ga", "N", "Ga", "N", "Al", "N", "Al", "N", "Ga", "N", "Ga", "N", "Al", "N", "Al", "N", "Ga", "N", "Ga", "N", "Al", "N", "Al", "N", "Ga", "N", "Ga", "N", "Al", "Al", "N", "N", "N", "Ga", "Ga", "N", "Al", "N", "Al", "N", "N", "N", "Ga", "Ga", "Ga", "Ga", "Ga", "Ga", "Co", "Co", "Co", "Co", "Ga", "Ga", "Ga", "Ga", "Co", "Co", "Co", "Co", "Ga", "Ga", "Ga", "Ga", "Co", "Co", "Co", "Co"], "cartesian_positions_angstrom": [[-0.295, 7.375, -16.365], [0.413, 3.669, -16.368], [-1.916, 4.886, -16.362], [2.034, 6.149, -16.353], [0.928, 1.788, -15.041], [2.334, 4.154, -15.022], [-1.523, 2.962, -14.898], [0.084, 5.536, -14.515], [-1.99, 4.956, -13.634], [2.153, 6.109, -13.577], [0.328, 3.392, -13.394], [-0.194, 7.621, -13.329], [-0.028, 8.24, -11.387], [0.044, 3.292, -11.383], [-0.012, 5.153, -11.288], [-0.005, 10.141, -11.273], [1.602, 7.661, -10.524], [1.577, 5.7, -10.413], [-1.594, 7.648, -10.448], [-1.588, 5.689, -10.393], [-1.566, 3.204, -8.666], [1.573, 3.216, -8.628], [1.57, 5.108, -8.596], [-1.57, 5.096, -8.591], [0.001, 0.583, -7.706], [0.0, 5.683, -7.704], [0.007, 7.646, -7.733], [-0.002, 2.547, -7.725], [0.0, 5.106, -5.891], [-0.002, 3.211, -5.908], [-0.0, 0.007, -5.892], [0.002, 8.307, -5.912], [-1.573, 2.55, -4.994], [1.573, 5.681, -4.994], [1.573, 2.55, -4.994], [-1.573, 5.681, -4.994], [1.573, 5.109, -3.178], [1.573, 3.217, -3.178], [-1.573, 5.109, -3.178], [-1.573, 3.217, -3.178], [0.0, 2.55, -2.27], [0.0, 0.584, -2.27], [0.0, 7.647, -2.27], [0.0, 5.681, -2.27], [0.0, 0.012, -0.454], [0.0, 8.314, -0.454], [0.0, 5.109, -0.454], [0.0, 3.217, -0.454], [1.573, 2.55, 0.454], [-1.573, 5.681, 0.454], [-1.573, 2.55, 0.454], [1.573, 5.681, 0.454], [-1.573, 5.109, 2.27], [-1.573, 3.217, 2.27], [1.573, 5.109, 2.27], [1.573, 3.217, 2.27], [0.0, 7.647, 3.178], [0.0, 5.681, 3.178], [0.0, 2.55, 3.178], [0.0, 0.584, 3.178], [0.0, 5.109, 4.994], [0.0, 3.217, 4.994], [0.0, 0.012, 4.994], [0.0, 8.314, 4.994], [-1.573, 2.551, 5.902], [1.575, 5.687, 5.899], [1.573, 2.552, 5.899], [-1.574, 5.687, 5.896], [-1.573, 5.113, 7.711], [1.578, 5.116, 7.717], [1.574, 3.222, 7.712], [-1.571, 3.218, 7.719], [-0.0, 5.695, 8.601], [0.007, 2.548, 8.618], [-0.004, 7.654, 8.62], [0.007, 0.591, 8.63], [-0.013, 5.121, 10.41], [-0.011, 3.231, 10.43], [0.024, 10.228, 10.467], [0.005, 8.337, 10.439], [1.552, 5.645, 11.295], [-1.536, 5.773, 11.305], [1.566, 2.633, 11.39], [1.566, 7.626, 11.341], [1.375, 5.008, 13.23], [-1.261, 5.833, 13.309], [0.571, 8.583, 13.557], [-0.455, 2.296, 13.633], [1.632, 2.904, 14.394], [0.03, 0.321, 14.847], [0.726, 6.602, 14.962], [-0.666, 4.249, 14.994], [0.436, 8.602, 16.307], [-1.188, 6.134, 16.312], [1.258, 4.73, 16.307], [-0.373, 2.246, 16.326], [0.798, 6.695, 17.766], [-0.728, 4.162, 17.769], [0.037, 0.328, 17.734], [1.61, 2.882, 17.783], [1.228, 4.802, 19.194], [-0.37, 2.232, 19.193], [0.444, 8.624, 19.193], [-1.155, 6.056, 19.194], [0.804, 6.7, 20.618], [-0.731, 4.159, 20.617], [0.037, 0.33, 20.648], [1.611, 2.882, 20.609]]}}], "notes_on_the_results": {"notes": ["the search could add or remove atoms at the chemical potentials given, as if from a reservoir, and the interface energy includes what that gained; had the two crystals been their only source, with pure elements left over or the alloy's proportions shifted, the same cells would give 1.85 J/m², or less if those elements reacted in turn", "the learned potential has no spin; in r²SCAN the moments were started parallel, and some may have turned over; no other start was tried, though another order may lie lower, and the real crystal may be antiferromagnetic or nonmagnetic"]}, "run_times": ["structure search with the learned potential PET-MAD (108 atoms): 564 s on 16 vCPUs (AMD EPYC).", "r²SCAN relaxation in our DFT code (108 atoms): 914 s on 16 vCPUs (Intel Xeon).", "r²SCAN single point in our DFT code (108 atoms): 3,726 s on 16 vCPUs (Intel Xeon).", "r²SCAN relaxation of the bulk contact, strained and unstrained, in our DFT code (2 atoms): 95 s on 4 vCPUs (Intel Xeon)."]}